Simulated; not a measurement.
{"formula": "Ti2AlN", "space_group": "P6_3/mmc", "property": "relaxed structure and ground state", "method": {"name": "revPBE", "program": "dft", "in_general": "The crystal is relaxed with density functional theory in a plane-wave PAW code, using revPBE, a GGA functional, with spin. DFT starts from a learned potential's guess (PET-MAD or PET-OMat) where that lies near the starting structure, and from the starting structure too where the guess goes far. A few collinear magnetic orders are tried wherever a moment survives, and the relaxation keeps the starting symmetry unless such an order lowers it. All this is at 0 K, for perfectly ordered crystals, without zero-point energy, spin–orbit coupling, a Hubbard U or long-range dispersion forces."}, "values": {"volume_Å3_per_atom": 13.42, "density_g_per_cm3": 4.23, "formation_energy_eV_per_atom": -1.087, "band_gap_eV": 0.0, "magnetic_order": "none"}, "structure": {"cell": {"a": 3.007, "c": 13.712}, "sites": [["Ti", "4f", "1/3", "2/3", 0.5853], ["Al", "2c", "1/3", "2/3", 0.25], ["N", "2a", 0, 0, 0]], "relaxed_in": "revPBE", "starting_structure": "a calculated one from the Materials Project", "before_relaxation": {"space_group": "P6_3/mmc", "cell": {"a": 2.98, "c": 13.624}, "sites": [["Ti", "4f", "1/3", "2/3", 0.5858], ["Al", "2c", "1/3", "2/3", 0.25], ["N", "2a", 0, 0, 0]]}}, "notes_on_the_results": {"notes": ["Relaxed Ti₂AlN: space group P6_3/mmc, 8 atoms in the primitive cell, 13.42 Å³ per atom, 4.23 g/cm³", "Neighbours: Ti has 3 N at 2.09 Å, 3 Al at 2.85 Å and 9 Ti (3 at 2.91 and 6 at 3.01 Å). Al has 6 Ti at 2.85 Å and 6 Al at 3.01 Å [anticuboctahedron]. N has 6 Ti at 2.09 Å [NTi₆ octahedron].", "Formation energy: −1.087 eV per atom, from hcp Ti (space group P6_3/mmc), fcc Al (space group Fm-3m) and N₂ molecules.", "Magnetism: no moments. No lower state came from starting with parallel spins.", "Band gap (revPBE): none, so it is a metal. The density of states at the Fermi level, averaged over about 0.1 eV, is 0.49 per eV per atom."]}, "run_times": {"this_calculation": ["revPBE single point, 5 runs (8 atoms): from 8 s (432 k-points, light settings) to 12 s (1,024 k-points) on 4 vCPUs (Intel Xeon), summing to 53 s.", "revPBE relaxation (8 atoms, 441 k-points, 6 steps): 18 s on 4 vCPUs (Intel Xeon).", "revPBE single point with band energies (8 atoms, 507 k-points, bands at 174 k-points): 14 s on 4 vCPUs (Intel Xeon).", "Together these used 5.7 vCPU-minutes."]}}